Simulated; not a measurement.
{"formula": "Y3ScSb2", "space_group": "Immm", "property": "Mössbauer parameters", "of": {"nucleus": "121Sb"}, "method": {"name": "r²SCAN+rVV10", "program": "dft", "known_error": "In our tests its isomer shifts missed 16 measured ones by 0.5 mm/s on average, and its quadrupole couplings missed 83 measured ones of various elements, three of them Sb's, by 10% in the median."}, "notes": ["The parameters are for atoms at rest. Velocities are for the γ ray of 37.13 keV. The coupling is eQVzz, for the ground level's tabulated quadrupole moment Q of −543 mb (Stone, IAEA, INDC(NDS)-0833, 2021).", "The hyperfine field rests on the calculated magnetic order, leaves out its orbital and dipolar parts, and isn't given as a value. At Sb in Pd₂MnSb it was 15% too large (Phys. Rev. C 13, OSTI 7362589).", "The isomer shift is against InSb, from the density at the nucleus by a straight line that is fitted to the measured shifts of 16 sites. In our tests that line put InSb itself at +0.47 mm/s, and not at zero. How well it ranks similar crystals hasn't been tested.", "Spin–orbit coupling is left out, which can move the gradients at and beside Sb. In our tests it moved some heavy elements' by next to nothing, and Bi's in Bi₂Se₃ by over half.", "The gradients are those of the magnetic state, whose order, uneven filling of the orbitals or slight distortion can give a site a gradient or an asymmetry that the structure's symmetry forbids.", "The remaining notes are on the crystal's structure and ground state.", "r²SCAN+rVV10 can give a metal moments that are too large, or that the real one lacks, and can choose the wrong order."], "structure": {"cell": {"a": 4.342, "b": 4.444, "c": 16.683}, "sites": [["Y", "2a", 0, 0, 0], ["Y", "4j", 0.5, 0, 0.178], ["Sc", "2c", 0.5, 0.5, 0], ["Sb", "4j", 0.5, 0, 0.3655]], "relaxed_in": "r²SCAN+rVV10", "starting_structure": "a calculated one from the Alexandria database"}, "values": {"sites": {"Sb": {"isomer_shift_mm_per_s": 1.99, "quadrupole_coupling_mm_per_s": 0.79, "Vzz_1e21_V_per_m2": -1.81, "asymmetry": 0.31, "Vzz_axis": "along b", "contact_hyperfine_field_T": null}}}, "ground_state": {"method": "r²SCAN+rVV10", "program": "dft", "energy_above_hull_meV_per_atom": 32, "magnetic_order": "ferromagnetic"}, "notes_on_the_results": {"notes": ["At Sb the calculation gives a contact hyperfine field of −5.3 T, counted as positive along the crystal's net spin moment.", "By Löwdin's projections, Sb's valence shell holds 1.49 s and 3.95 p electrons, of which the p orbital along the axis of Vzz holds 1.32 electrons, and the two across it 1.32 each on average. These counts move charge from anions to cations, so they compare only between sites with like neighbours, and to about 0.03 electron. In our tests an imbalance of under 0.2 electron followed the gradient poorly. In a few test crystals an s electron was worth about −19 mm/s of shift, and a p electron +1."]}, "run_times": {"this_property": ["r²SCAN+rVV10 single point with electric field gradients, 2 runs (6 atoms, spin-polarised): 71 s (2,688 k-points) and 74 s (1,125 k-points) on 16 vCPUs.", "r²SCAN+rVV10 single point (6 atoms, 512 k-points, spin-polarised): 25 s on 16 vCPUs (AMD EPYC).", "Together these used 45 vCPU-minutes."]}}